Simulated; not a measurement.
{"formula": "Rb2MnTe2", "space_group": "Ibam", "property": "lattice thermal conductivity", "of": {"temperature_K": 600}, "method": {"name": "the phonons' Boltzmann equation with three-phonon, four-phonon and isotope scattering but none by spins, and wave-like tunnelling between branches, on forces from r²SCAN+rVV10", "program": "The DFT code, phono3py 4.13 and FourPhonon 1.3, with our own scripts for the force constants", "known_error": "In our tests near 300 K, some in PBEsol, crystals that were too anharmonic for this method or had imaginary modes came out at 0.3 to 4 times the measured value."}, "notes": ["The forces are those of the antiferromagnetic state that was calculated, at 0 K. Heat that the spins carry is left out, and so is their scattering of phonons. That scattering would lower the lattice's part, above all where the spins are disordered. In our test at 300 K, MnF₂, MnO and MnTe, and NiO and Fe₂O₃ with a U, came out at 0.7 to 1.4 times their measured conductivities, but Cr₂O₃ at 3.4 times.", "Wavevectors q are in the reciprocal axes of the conventional cell. After ≡ comes the shortest equivalent one.", "The values leave out spin–orbit coupling.", "The remaining notes are on the crystal's structure and ground state.", "Without a U, the gap in r²SCAN+rVV10 of a compound with moments on an open d shell can be several times too narrow.", "With spin–orbit coupling a gap in r²SCAN+rVV10 is usually too narrow, so it needn't be nearer the real one than the gap without.", "r²SCAN+rVV10 can choose the wrong magnetic order, or give one to a crystal that really has none."], "caution": "Some of these results are doubtful; see the notes after them.", "structure": {"cell": {"a": 7.63, "b": 14.612, "c": 6.951}, "sites": [["Rb", "8j", 0.173, 0.3558, 0], ["Mn", "4a", 0, 0, 0.25], ["Te", "8j", 0.1921, 0.105, 0]], "relaxed_in": "r²SCAN+rVV10", "starting_structure": "a measured one from the Crystallography Open Database"}, "values": {"conductivity_W_per_m_K": null}, "ground_state": {"method": "r²SCAN+rVV10", "program": "dft", "energy_above_hull_meV_per_atom": 0, "magnetic_order": "antiferromagnetic"}, "notes_on_the_results": {"notes": ["The conductivity isn't settled, since in displacements as large as thermal motion's at 600 K the cubic forces are 37.3% of the harmonic ones, and we trust force constants of the lattice at rest only up to 30%. Its phonons' widths are on average 7.0% of their frequencies. The fitted force constants give no imaginary phonon.", "The solution itself came to 0.45 W/(m K), as a mean over directions. That and the figures below may be far off, and count as no values. In our tests, crystals that were too anharmonic mostly came out at 0.4 to 0.9 times their measured conductivities, but CuI at 4 times. The force constants were fitted to the forces in 128 randomly displaced supercells, with Born charges found by perturbation theory with PBEsol+U, on the crystal as relaxed in that, with a U of 3.9 eV on Mn.", "By direction, the solution came to 0.37 W/(m K) along a, 0.33 along b and 0.66 along c.", "The heat capacity is 1.06 MJ/(m³ K). In displacements as large as classical thermal motion's, the cubic forces are 37% of the harmonic ones. The strongest bonds set that figure, which says little of a loosely held atom. Over all the modes, most of which carry little heat, the phonons' widths are on average 7.0% of their frequencies, and would be 4.3% without four-phonon scattering. Four-phonon collisions make 20% of the scattering of those that carry the heat.", "Half of the heat is carried by phonons below 23 cm⁻¹, and nine tenths below 65, in a spectrum that reaches 201 and whose widest gap runs from 132 to 160. Half is carried by free paths of over 7.5 nm, in modes that hold 1.3% of the heat capacity. Half is carried by phonons that are faster than 1.3 km/s, and half by those that live longer than 4.4 ps. These medians follow whichever modes still carry the heat, so more scattering can raise them. Those figures are of the mean over directions. In the worst one, half of the heat is carried by modes that hold 0.66% of the heat capacity, and the carriers' velocities have a median component that way of 0.87 km/s, and their lifetimes a median of 3.2 ps. In the best, those are 0.87%, 1.2 km/s and 4.0 ps.", "By frequency, in steps of 10 cm⁻¹ from zero, the shares of the heat are 14, 31, 19, 13, 7, 5, 4, 3 and 2%, with 3% above 90. By branch, counted from the lowest at each wavevector, the first 6 carry 27, 26, 25, 4, 2 and 3%, and the other 24 together 14%.", "These are the 8 modes with the largest shares of the heat on this mesh of 990 wavevectors, each with its number of equivalent wavevectors, its frequency, speed and lifetime, and their joint share: branch 3 at q = (1/9, 1/5, 1/11), ×8, 20 cm⁻¹, 2.4 km/s, 11 ps, 2.3%; branch 2 at q = (0, 0, 1/11), ×2, 6 cm⁻¹, 1.5 km/s, 83 ps, 1.9%; branch 3 at q = (0, 1/5, 1/11), ×4, 16 cm⁻¹, 2.5 km/s, 15 ps, 1.9%; branch 2 at q = (1/9, 0, 0), ×2, 7 cm⁻¹, 1.4 km/s, 72 ps, 1.8%; branch 3 at q = (0, 0, 1/11), ×2, 14 cm⁻¹, 3.2 km/s, 16 ps, 1.7%; branch 1 at q = (1/9, 1/5, 0), ×4, 8 cm⁻¹, 1.3 km/s, 50 ps, 1.7%; branch 1 at q = (0, 1/5, 1/11), ×4, 8 cm⁻¹, 1.3 km/s, 49 ps, 1.7%; branch 3 at q = (1/9, 0, 1/11), ×4, 18 cm⁻¹, 2.8 km/s, 11 ps, 1.6%. The modes nearest Γ also stand for the longer waves that the mesh misses, so their shares, and those of the lowest frequencies, depend on the mesh. The four-phonon rates are sampled at random, so the lifetime and share of a mode that is scattered mostly that way can be far off.", "It would be 24% higher without four-phonon scattering, the same with one isotope of each element, and the same by relaxation times, which treat every collision as resisting the flow. Tunnelling between modes gives 24% of it, or 0.11 W/(m K), which is left out of the shares of the heat above. Our own correction for the longest sound waves, which phono3py's mesh samples poorly, gives 8% of the conductivity. In grains of 100 nm, whose walls scatter every phonon, it is 0.40 W/(m K), or 89% as much. That includes 0.11 W/(m K) of tunnelling, which was calculated again with the walls' scattering added to the modes' widths. Of the heat in those grains, tunnelling aside, half is carried below 27 cm⁻¹ and nine tenths below 68, and the lowest three branches carry 74%. With tunnelling, the conductivity within such a grain is 0.31 W/(m K) along a, 0.29 along b and 0.59 along c. Tunnelling isn't calculated again for the mean values without four-phonon scattering and with one isotope of each element, but is held at 0.11 W/(m K).", "By the fitted force constants, the lowest optical mode at Γ is 43 cm⁻¹, with 88% of its kinetic energy on Te and 12% on Rb; and the lowest mode of the waves that double the cell, at the zone-boundary point q = (0, 0, 1) ≡ (0, 1, 0), is 13 cm⁻¹, moving the atoms mostly along c, with 55% of its kinetic energy on Te, 33% on Rb and 12% on Mn. Under 40 cm⁻¹ the fit can be off by tens of cm⁻¹, and can hide a weak instability. A mode can be low because its atoms are heavy, so these shares needn't show which atom is held most loosely.", "At 600 K its phonons are strongly damped. Heat then also shifts their frequencies, which is left out, and can change the value by a third or more.", "A separate calculation of its harmonic spectrum, by frozen waves, found no imaginary mode at its own wavevectors."]}, "run_times": {"this_property": ["Drawing of randomly displaced supercells: 1 s on 4 vCPUs (AMD EPYC).", "r²SCAN+rVV10 single point, 132 runs (spin-polarised): from 13 s (30 atoms, 4 k-points) to 68 s (50 atoms, 12 k-points) on 16 vCPUs (AMD EPYC), summing to 58 min.", "PBEsol+U single point (10 atoms, 32 k-points, spin-polarised): 15 s on 4 vCPUs (AMD EPYC).", "PBEsol+U relaxation (10 atoms, 32 k-points, spin-polarised, 5 steps): 27 s on 4 vCPUs (AMD EPYC).", "PBEsol+U relaxation (10 atoms, 120 k-points, spin-polarised, 2 steps): 13 s on 16 vCPUs (AMD EPYC).", "PBEsol+U single point with band energies (10 atoms, 120 k-points, bands at 30 k-points, spin-polarised): 15 s on 16 vCPUs (AMD EPYC).", "PBEsol+U single point with band energies (10 atoms, 120 k-points, bands at 8 k-points, spin-polarised): 33 s on 4 vCPUs (AMD EPYC).", "PBEsol+U DFPT permittivity and Born charges with their ground state (10 atoms, 48 k-points, further k-points of its own for the field's response, spin-polarised): 44 s on 16 vCPUs (AMD EPYC).", "phono3py and FourPhonon, phonon Boltzmann transport with three-phonon scattering and randomly sampled four-phonon processes, after a fit of force constants to given forces (10 atoms, 990 three-phonon q-points): 7.1 min on 16 vCPUs (Intel Xeon).", "Together these used 18 vCPU-hours."]}}